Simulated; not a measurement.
{"material": "amorphous Hf₆₂Ti₂₇Zr₁₁ oxide", "family": "amorphous high-κ oxides", "design": {"base": "Hf", "second": "Zr", "second_percent": 11, "third": "Ti", "third_percent": 27, "fourth": null, "fourth_percent": 0, "nitrogen": 0}, "nominal_atomic_percent": {"Hf": 20.67, "O": 66.67, "Ti": 9.0, "Zr": 3.67}, "method": "One cell of this glass, which learned potentials quenched from the melt and DFT then relaxed. One cell's values scatter about the glass's. Springs kept the hot anions from pairing. So fast a quench leaves more disorder than a real glass has, and the composition may really crystallise or unmix. VASP then calculated the cells in r²SCAN+rVV10 at one k-point, without spin. A cell counts as relaxed if no force is over 0.15 eV/Å. A learned potential proposes how the ions follow a strain or a field, and directions in which it slides are pinned. That can leave one cell's modulus a fifth too high. The moduli are Voigt's averages, an upper bound. Neighbours are counted within 1.32 times the cation's usual distance to its three nearest anions, and their means are over the cations. The mean bond length averages each kind of bond's median. The formation energy is from the elements' crystals and molecules, whose runs had their own cutoff and k-meshes, with no correction. The electrons' responses are plain r²SCAN's. The spectrum is of independent electrons on a finer mesh, with the empty bands raised by HSE06's shift. Tauc's line is fitted where α is 30,000 to 200,000 per cm, and no gap is given where it ends well below the cells' lowest transitions. The index is at 633 nm, from ε∞ in a finite field, with that spectrum's dispersion.", "check_against_measurements": {"summary": "Against measurements on dense films and bulk glasses of oxides and oxynitrides, this method's mean error, and its root-mean-square error in a change, were: density 1% low and 5% (45 cases); Young's modulus 18% low and 21% (29 cases); index 1% high and 3% (34 cases); dielectric constant κ 3% low and 37% (76 cases); Tauc gap 13% low and 23% (31 cases, and 1 with no value). Over amorphous materials of all sorts, they were 1% high and 2% for 50 bond lengths, and 1% high and 13% for 53 coordination numbers. No formation energy or thermal conductivity was compared.", "properties": {"density": {"bar": "met", "least_change_taken_as_resolved": "12%"}, "Young's modulus": {"bar": "missed, with an error in a change of 21% (23% among films), against a bar of 11% and 64% for predicting no change", "least_change_taken_as_resolved": "26%"}, "refractive index": {"bar": "missed, with an error in a change of 4.1% among films, against a bar of 3.5% and 19% for predicting no change", "least_change_taken_as_resolved": "7%"}, "dielectric constant κ": {"bar": "missed, with an error in a change of 37% (45% among films), against a bar of 15% and 90% for predicting no change", "least_change_taken_as_resolved": "57%"}, "Tauc gap": {"bar": "missed, with an error in a change of 23%, against a bar of 9% and 39% for predicting no change", "least_change_taken_as_resolved": "26%"}, "mean bond length": {"bar": "missed, with an error in a change of 2.7% among films, against a bar of 2% and 22% for predicting no change", "least_change_taken_as_resolved": "4%"}, "mean coordination number": {"bar": "missed, with an error in a change of 13% (15% among films), against a bar of 10% and 69% for predicting no change", "least_change_taken_as_resolved": "17%"}}}, "atoms_in_the_cell": {"Hf": 21, "O": 68, "Ti": 9, "Zr": 4}, "density_g_per_cm3": 7.593, "youngs_modulus_gpa": 113.43, "mean_coordination": 6.235, "mean_bond_length_angstrom": 2.069, "formation_energy_ev_per_atom": -3.591, "static_dielectric_constant": 21.999, "refractive_index": 2.174, "tauc_gap_ev": 4.337, "bulk_modulus_gpa": 101.583, "shear_modulus_gpa": 43.166, "electronic_dielectric_constant": 4.554, "hse06_gap_between_levels_at_gamma_ev": 4.216, "failures": [], "structure_from_the_learned_potential": {"cubic_cell_side_angstrom": 10.727, "positions_angstrom": {"Hf": [[6.762, 3.887, 5.192], [8.89, 6.157, 5.157], [1.114, 9.047, 8.404], [10.201, 8.178, 2.516], [3.011, 3.913, 3.363], [3.744, 3.946, 6.576], [0.163, 4.215, 8.241], [4.24, 4.667, 0.56], [0.625, 4.342, 5.153], [4.927, 6.509, 4.046], [6.511, 5.564, 8.264], [7.022, 9.138, 3.266], [3.029, 6.068, 8.748], [5.715, 7.447, 0.448], [9.066, 0.952, 8.263], [5.51, 1.212, 7.303], [8.08, 8.897, 9.741], [1.535, 7.473, 4.858], [1.578, 1.331, 6.856], [8.803, 0.61, 1.453], [5.647, 1.223, 3.443]], "O": [[7.008, 5.434, 3.876], [0.165, 4.397, 10.631], [0.057, 10.183, 1.845], [4.635, 5.693, 7.377], [10.313, 5.406, 6.552], [6.891, 4.028, 9.603], [7.789, 7.24, 0.367], [6.935, 0.268, 2.188], [0.262, 1.165, 5.181], [1.411, 2.541, 8.615], [9.844, 2.445, 1.19], [2.079, 4.826, 7.333], [2.314, 5.525, 4.748], [3.505, 4.08, 9.383], [9.501, 2.765, 9.09], [5.285, 9.851, 7.094], [0.897, 3.695, 3.138], [2.442, 10.541, 5.675], [10.677, 6.327, 4.137], [3.471, 0.312, 0.427], [1.634, 9.181, 10.638], [2.694, 6.099, 0.12], [1.279, 8.054, 6.717], [5.054, 9.96, 3.503], [9.49, 0.907, 3.387], [5.004, 6.164, 9.81], [9.993, 8.231, 9.286], [2.481, 10.709, 8.583], [7.108, 7.45, 8.347], [8.069, 9.895, 7.982], [4.452, 2.637, 2.96], [8.924, 10.725, 10.209], [9.192, 3.872, 4.7], [0.184, 9.056, 4.255], [8.778, 4.872, 1.414], [0.902, 6.248, 8.964], [8.411, 1.549, 6.412], [2.071, 0.542, 2.88], [5.92, 7.522, 2.479], [6.092, 5.353, 1.206], [1.767, 7.928, 2.661], [7.088, 1.53, 8.551], [8.483, 7.326, 3.294], [2.406, 3.031, 5.264], [8.89, 7.797, 6.106], [4.87, 0.96, 9.245], [7.238, 2.271, 4.151], [3.078, 8.122, 8.704], [5.768, 3.263, 6.876], [0.11, 0.033, 7.722], [3.895, 5.574, 2.518], [6.051, 9.192, 10.171], [3.546, 7.841, 4.757], [4.791, 4.557, 4.847], [4.8, 2.733, 0.275], [0.098, 2.945, 6.618], [3.574, 2.064, 7.42], [5.009, 1.037, 5.335], [7.508, 5.251, 6.514], [8.559, 9.257, 1.824], [2.613, 3.652, 1.32], [9.081, 5.278, 9.248], [7.625, 2.204, 0.527], [0.121, 7.08, 0.956], [6.1, 7.836, 5.069], [3.93, 8.378, 0.689], [1.344, 1.671, 0.336], [7.529, 10.003, 4.932]], "Ti": [[0.737, 3.318, 1.261], [2.167, 7.663, 0.934], [1.773, 0.108, 1.125], [6.309, 2.333, 10.054], [10.215, 6.509, 10.024], [7.583, 5.964, 2.055], [9.24, 2.008, 4.925], [8.874, 3.675, 10.622], [0.524, 0.069, 3.75]], "Zr": [[3.053, 2.038, 9.704], [4.004, 9.718, 9.715], [4.193, 9.754, 5.337], [7.257, 8.765, 6.516]]}}, "structure_relaxed_by_dft": {"cubic_cell_side_angstrom": 10.719, "positions_angstrom": {"Hf": [[6.759, 3.886, 5.187], [8.877, 6.164, 5.161], [1.12, 9.052, 8.4], [10.204, 8.171, 2.508], [3.006, 3.901, 3.371], [3.747, 3.942, 6.578], [0.172, 4.218, 8.236], [4.238, 4.66, 0.567], [0.613, 4.332, 5.149], [4.936, 6.5, 4.031], [6.521, 5.563, 8.272], [7.027, 9.124, 3.274], [3.04, 6.073, 8.729], [5.702, 7.448, 0.446], [9.069, 0.951, 8.255], [5.507, 1.208, 7.3], [8.079, 8.898, 9.741], [1.539, 7.463, 4.851], [1.578, 1.344, 6.84], [8.796, 0.605, 1.446], [5.64, 1.208, 3.437]], "O": [[6.992, 5.436, 3.872], [0.149, 4.389, 10.628], [0.072, 10.154, 1.845], [4.645, 5.684, 7.373], [10.301, 5.402, 6.545], [6.911, 4.014, 9.61], [7.783, 7.235, 0.351], [6.933, 0.257, 2.195], [0.231, 1.172, 5.182], [1.401, 2.54, 8.61], [9.839, 2.428, 1.184], [2.085, 4.821, 7.333], [2.299, 5.507, 4.745], [3.5, 4.084, 9.375], [9.49, 2.774, 9.077], [5.269, 9.84, 7.119], [0.88, 3.677, 3.144], [2.44, 10.538, 5.663], [10.666, 6.32, 4.138], [3.461, 0.312, 0.427], [1.63, 9.175, 10.615], [2.707, 6.096, 0.115], [1.308, 8.044, 6.717], [5.049, 9.937, 3.504], [9.485, 0.887, 3.374], [5.015, 6.148, 9.802], [9.999, 8.232, 9.27], [2.483, 10.707, 8.566], [7.115, 7.445, 8.342], [8.065, 9.897, 7.977], [4.474, 2.658, 2.96], [8.928, 0.002, 10.195], [9.149, 3.865, 4.713], [0.19, 9.047, 4.253], [8.757, 4.866, 1.398], [0.911, 6.236, 8.969], [8.394, 1.566, 6.419], [2.051, 0.583, 2.877], [5.931, 7.513, 2.473], [6.081, 5.357, 1.207], [1.76, 7.918, 2.653], [7.084, 1.518, 8.558], [8.478, 7.329, 3.299], [2.406, 3.022, 5.265], [8.886, 7.803, 6.114], [4.868, 0.967, 9.243], [7.224, 2.26, 4.145], [3.085, 8.121, 8.704], [5.771, 3.25, 6.866], [0.114, 0.037, 7.713], [3.889, 5.564, 2.518], [6.055, 9.187, 10.155], [3.546, 7.828, 4.735], [4.782, 4.564, 4.85], [4.795, 2.733, 0.272], [0.116, 2.951, 6.62], [3.572, 2.056, 7.416], [5.011, 1.015, 5.334], [7.485, 5.263, 6.507], [8.556, 9.243, 1.802], [2.602, 3.645, 1.323], [9.073, 5.277, 9.236], [7.62, 2.188, 0.541], [0.117, 7.079, 0.945], [6.099, 7.837, 5.063], [3.927, 8.375, 0.682], [1.329, 1.669, 0.325], [7.531, 10.013, 4.939]], "Ti": [[0.728, 3.32, 1.268], [2.172, 7.658, 0.921], [1.765, 0.118, 1.123], [6.305, 2.318, 10.058], [10.2, 6.512, 10.006], [7.573, 5.965, 2.054], [9.192, 1.994, 4.904], [8.857, 3.662, 10.609], [0.519, 0.075, 3.76]], "Zr": [[3.044, 2.043, 9.698], [4.014, 9.727, 9.692], [4.191, 9.73, 5.342], [7.246, 8.762, 6.523]]}}, "run_times": ["melt and quench on the learned potential PET-MAD-S 1.6 (with VASP's single points, to correct its pressure), 6 runs (99 to 102 atoms): 8,288 to 10,607 s each on 4 vCPUs (AMD EPYC).", "r²SCAN+rVV10 relaxation in VASP, 6 runs (99 to 102 atoms): 443 to 5,661 s each on 16 vCPUs (AMD EPYC, Intel Xeon).", "r²SCAN response to a field in VASP, 3 runs (99 to 102 atoms): 1,072 to 2,209 s each on 16 vCPUs (AMD EPYC, Intel Xeon).", "r²SCAN+rVV10 force constants in VASP, 3 runs (99 to 102 atoms): 904 to 1,883 s each on 16 vCPUs (AMD EPYC).", "r²SCAN+rVV10 elastic constants in VASP, 5 runs (99 to 102 atoms): 1,146 to 2,535 s each on 16 vCPUs (AMD EPYC).", "HSE06 levels in VASP, 3 runs (99 to 102 atoms): 273 to 310 s each on 16 vCPUs (AMD EPYC).", "r²SCAN optical spectrum in VASP, 3 runs (99 to 102 atoms): 666 to 1,001 s each on 16 vCPUs (AMD EPYC, Intel Xeon)."]}